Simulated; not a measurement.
{"formula": "Ca2LaCu2", "space_group": "P4/mbm", "property": "relaxed structure and formation energy", "method": {"name": "r²SCAN", "program": "dft", "known_error": "On alloys and other crystals with few anions or none in our tests, it missed measured formation enthalpies by 0.05 eV per atom and volumes by 1.5% on average. Its competing phases and elements may have used any of our builds. Put on one zero, their energies agreed within 0.13 meV per atom in nine of ten, but about one magnetic run in fifty ended in another state."}, "notes": ["A learned potential took the relaxation's first steps, and DFT finished it. No distortion of lower symmetry was looked for, except any that an order of spins or orbitals brings, so the crystal may be unstable against one.", "The hull is built from a list of measured and predicted phases of these elements, in the same method. Most of those were relaxed by a learned potential and then loosely by DFT, which in a few left the potential's cell as it was.", "In our tests the cohesive energies of 22 transition metals missed by 0.4 eV per atom on average, and a compound carries its elements' errors in proportion.", "The states at the Fermi level are averaged over about 0.1 eV.", "The formation energy is relative to fcc Ca, double hcp La and fcc Cu.", "Our list of phases has no other structure of this formula, so none was compared."], "structure": {"cell": {"a": 7.567, "c": 4.625}, "sites": [["Ca", "4g", 0.1654, 0.6654, 0], ["La", "2b", 0, 0, 0.5], ["Cu", "4h", 0.3866, 0.8866, 0.5]], "relaxed_in": "r²SCAN", "before_relaxation": {"source": "a calculated one from the Alexandria database", "space_group": "P4/mbm", "cell": {"a": 7.659, "c": 4.557}, "sites": [["Ca", "4g", 0.1662, 0.6662, 0], ["La", "2b", 0, 0, 0.5], ["Cu", "4h", 0.3843, 0.8843, 0.5]]}}, "values": {"formation_energy_eV_per_atom": -0.054, "energy_above_hull_meV_per_atom": 63, "cohesive_energy_eV_per_atom": 3.23, "band_gap_eV": 0.0, "states_at_fermi_level_per_eV_per_atom": 0.77, "unenhanced_sommerfeld_coefficient_mJ_per_K2_per_mol_of_atoms": 1.81, "density_g_per_cm3": 4.34, "volume_Å3_per_atom": 26.48, "magnetic_order": "none", "dimensions_of_bonding": 3, "is_polar": false, "nearest_neighbours_Å": {"Cu–Cu": 2.43, "La–Cu": 3.05, "Ca–Cu": 3.15}, "neighbours": {"Ca": "6 Cu (4 at 3.15 and 2 at 3.31 Å), 5 Ca (1 at 3.54 and 4 at 3.99 Å) and 4 La at 3.65 Å", "La": "4 Cu at 3.05 Å and 8 Ca at 3.65 Å [cuboctahedron]", "Cu": "1 Cu at 2.43 Å, 2 La at 3.05 Å and 6 Ca (4 at 3.15 and 2 at 3.31 Å)"}, "lowest_mixture_of_other_formulas": [{"formula": "LaCu2", "space_group": "P6/mmm", "share_of_atoms": 0.6, "formation_energy_eV_per_atom": -0.195, "structure_is_from": "the Materials Project"}, {"formula": "Ca", "share_of_atoms": 0.4}], "energy_above_that_mixture_meV_per_atom": 63}, "notes_on_the_results": {"notes": ["No lower state came from starting with parallel spins."]}, "run_times": {"relaxation_and_ground_state": ["The learned potential PET-MAD, first guess at the structure, which DFT may not use (10 atoms): 12 s on 4 vCPUs (Intel Xeon).", "r²SCAN single point, 5 runs (10 atoms): from 13 s (128 k-points, light settings) to 26 s (128 k-points, spin-polarised, light settings) on 4 vCPUs (Intel Xeon), summing to 1.7 min.", "r²SCAN relaxation (10 atoms, 144 k-points, 4 steps): 6 s on 16 vCPUs (AMD EPYC).", "r²SCAN single point with band energies (10 atoms, 160 k-points, bands at 90 k-points): 19 s on 16 vCPUs (Intel Xeon).", "Together these used 14 vCPU-minutes."]}}